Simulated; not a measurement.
{"title": "HCl splitting its H–Cl bond, from starts over ZnCl and S, on bare zinc-blende ZnS(110) (after 1 HCl)", "sort": "a cation's further halogenation", "process": "chemical etching, by neutral molecules or atoms in a vacuum, with no ions, light or solvent", "equation": "*ZnCl + HCl(g) → *ZnCl–Cl + H (on 1 S)", "notation": "A star marks an atom that is bound to the rest of the solid, a dot a dangling bond, and (g) one molecule or atom in the gas. A cation is written with every halogen that touches it, shared ones included, and without its other anions, so that isn't its valence.", "surface": "bare zinc-blende ZnS(110). The surface had already been through *Zn + *S + HCl(g) → *Zn–Cl + *S–H. Each earlier step gave the lowest such product that a search found, whatever its barrier.", "molecules": ["HCl, hydrogen chloride"], "series": [{"series": "A molecule parts over two of the surface's atoms (the etchant: HCl; the proton's relay: none; the surface: bare zinc-blende ZnS(110); the atoms to which its halves are drawn: Zn and S; the earlier steps' gas: HCl)", "what_changes": "the number of earlier steps on that atom", "here": "1"}, {"series": "A molecule parts over two of the surface's atoms (the etchant: HX; the proton's relay: none; the surface: bare zinc-blende ZnS(110); the earlier steps: 1 × HX on one Zn; the atoms to which its halves are drawn: Zn and S)", "what_changes": "the halogen X", "here": "Cl"}], "method": {"slab": "The slab was cut from the bulk crystal, with 5 atomic layers and a bare, relaxed back. The lowest 2 are held. For this record DFT relaxed all but the 24 held atoms of the slab's 62 (Zn₃₀HS₃₀Cl), in a periodic cell of 11.39 by 10.74 Å at 90° (1.22 nm²) that is 25 Å high.", "dft": "Plane-wave PAW DFT, with a cutoff of 510 eV (around which the plane waves fade out), a 2×2 mesh of k-points shifted from Γ by 0.5 and 0.5 of a step, Gaussian smearing of 0.01 eV and a dipole correction. Each gas is one molecule in a box, at the same cutoff. Structures were converged on r²SCAN+rVV10's own forces, to 0.03 eV/Å unless a doubt says otherwise, by our optimiser, in which a learned potential only chooses the next point. Each energy is then a single point with a search for lower electronic states, magnetic ones included. The values in HSE06-D3(BJ), rev-vdW-DF2, RPBE and ωB97M-V are such single points on r²SCAN+rVV10's structures, and not those methods' own minima or saddles. RPBE has no dispersion term, so can put a state that dispersion binds, as it does a large adsorbed molecule, far too high.", "search": "Paths were searched with the potential PET-MAD (PET-MAD-S 1.6, learned from r²SCAN without spin), with D3(BJ) added. From 4 choices of reacting atoms it relaxed 101 poses with the bonds half made, tried to climb from 9 of them to saddles, and drove the bonds from 10 other starts, and found 10 paths, repeats included. The choices were of these sorts: over two bonded atoms; over two atoms that aren't bonded. 4 of the lowest paths were then tried in DFT. The record gives one that runs downhill from the gas if there is one, and otherwise the lowest, preferring those without side reactions. Each saddle has a negative curvature in DFT, and was followed down on both sides. A lower path, or another reaction altogether, may exist. Any barrier between the gas and the path's start wasn't searched for in DFT. Beside those counts, a second search from 25 new starts, with another learned potential, offered DFT one further path. DFT also relaxed an adsorbed form that an earlier search had met on this surface, for this step or another. That gave the adsorbed complex.", "zero_point_terms": "They are harmonic, from the vibrations of 12 atoms at and around the reacting bonds, with all the others held.", "warnings": "The optimiser's points go through the program's interface for dynamics, which can warn of a trajectory's energy whenever the search jumps to an unrelated structure. A real change of electronic state at a given structure shows against its single point, and is then listed as a doubt."}, "known_errors": ["This sort of step hasn't been checked against measurements. Where 17 saddles from the same search were set against experiments, mostly for small molecules on silicon and metals, r²SCAN+rVV10's energy from the gas was off by 0.38 eV on average (70% of their mean size), and too low in 16.", "In a random 44 steps with a whole barrier, a harder search from another seed moved that by a mean 0.04 eV (3%), and lowered no highest saddle by over 0.05 eV, but in two it found only a barrier 0.3 or 0.5 eV (5 or 48%) higher. Of eight with a partial or stray path, it lowered one by 1.05 eV (75% of those barriers' mean). Of 11 with no barrier, it gave a saddle in one. ", "Energies are electronic ones, extrapolated to no smearing, with no zero-point, thermal or entropy terms and no spin–orbit coupling. They hold for this slab and coverage, and the slab's size wasn't varied for this case.", "A surface that earlier steps prepared may not be in its lowest form. "], "doubts": ["Some of these results are doubtful; see the notes after them."], "reacting_bonds": {"mechanism_searched": "The molecule's Cl goes to Zn. Its H is drawn towards S, but may end elsewhere.", "site_and_mechanism": "over two atoms that aren't bonded", "bonds_to_form": ["Zn49–Cl63"], "bonds_to_break": ["Cl63–H64"], "pairs_that_the_search_drew_together": ["S59–H64"]}, "outcome": "One saddle was found on the path. In the adsorbed complex H64 is shared between the acid's own Cl63 and the surface's Cl61, at 1.57 and 1.56 Å, and Cl63 is also bonded to Zn53. That counts as adsorption, by a strong hydrogen bond.", "values": [{"quantity": "barrier, for a later part of the step", "definition": "The energy of the saddle less that of the adsorbed complex. The path itself starts 0.77 eV above the latter, and no barrier between those two was calculated.", "eV": {"r²SCAN+rVV10": 0.78, "HSE06-D3(BJ)": 0.8, "rev-vdW-DF2": 0.73, "RPBE": 0.79, "ωB97M-V": 0.74}, "agreement": "The slab's 4 methods with dispersion span 0.07 eV, or 9% of r²SCAN+rVV10's value.", "zero_point_term_to_add_eV": {"r²SCAN+rVV10": -0.04}}, {"quantity": "saddle's energy from the gas, for a later part of the step", "definition": "The energy of the saddle less that of the reactants apart. It's negative where the saddle lies below the gas's level.", "eV": {"r²SCAN+rVV10": -0.3, "HSE06-D3(BJ)": -0.25, "rev-vdW-DF2": -0.21, "RPBE": 0.34, "ωB97M-V": -0.13}, "agreement": "The slab's 4 methods with dispersion agree on the sign, and span 0.17 eV, or 57% of r²SCAN+rVV10's value. RPBE, without dispersion, has the opposite sign to r²SCAN+rVV10.", "zero_point_term_to_add_eV": {"r²SCAN+rVV10": -0.03}}, {"quantity": "reverse barrier, for a part of the step", "definition": "The energy of the saddle less that of the path's end.", "eV": {"r²SCAN+rVV10": 0.04, "HSE06-D3(BJ)": 0.06, "rev-vdW-DF2": 0.06, "RPBE": 0.07, "ωB97M-V": 0.17}, "agreement": "The slab's 4 methods with dispersion span 0.13 eV.", "zero_point_term_to_add_eV": {"r²SCAN+rVV10": -0.07}}, {"quantity": "adsorption energy", "definition": "The energy of the adsorbed complex less that of the reactants apart. It's negative where the gas binds, before it reacts. Only places near the reacting sites were searched.", "eV": {"r²SCAN+rVV10": -1.08, "HSE06-D3(BJ)": -1.04, "rev-vdW-DF2": -0.95, "RPBE": -0.45, "ωB97M-V": -0.87}, "agreement": "The slab's 4 methods with dispersion agree on the sign, and span 0.21 eV, or 19% of r²SCAN+rVV10's value. RPBE, without dispersion, has the same sign as r²SCAN+rVV10.", "zero_point_term_to_add_eV": {"r²SCAN+rVV10": 0.01}}, {"quantity": "reaction energy", "definition": "The energy of the path's end less that of the reactants apart. It's negative where the step releases energy. The product is the minimum in which this path ends, and may not be the lowest.", "eV": {"r²SCAN+rVV10": -0.34, "HSE06-D3(BJ)": -0.31, "rev-vdW-DF2": -0.27, "RPBE": 0.27, "ωB97M-V": -0.3}, "agreement": "The slab's 4 methods with dispersion agree on the sign, and span 0.07 eV, or 21% of r²SCAN+rVV10's value. RPBE, without dispersion, has the opposite sign to r²SCAN+rVV10.", "zero_point_term_to_add_eV": {"r²SCAN+rVV10": 0.04}}, {"quantity": "reaction energy to the lowest product found", "definition": "The energy of the same bond's splitting, to the lowest product of a separate search over sites and conformers, which a learned potential proposed and DFT relaxed. No path to that product was calculated. This case's series take this value. Its route or site: over two bonded atoms. In it Zn49 is bonded to Cl61, Cl63, S60 and S56; S56 is bonded to H64, Zn51, Zn39 and Zn49; Cl63 is bonded to Zn49 and Zn50; H64 is bonded to S56. The lowest product also has S43–Zn49 parted, which its energy includes.", "eV": {"r²SCAN+rVV10": -0.5, "HSE06-D3(BJ)": -0.42, "rev-vdW-DF2": -0.42, "RPBE": -0.18, "ωB97M-V": -0.47}, "agreement": "The slab's 4 methods with dispersion agree on the sign, and span 0.08 eV, or 16% of r²SCAN+rVV10's value. RPBE, without dispersion, has the same sign as r²SCAN+rVV10."}], "states": {"about": "All of these are r²SCAN+rVV10's, unless a key names another method. An atom's number is its place in the cell, and a bonded neighbour is any atom within about 1.3 times the sum of the covalent radii, which at a saddle can be a mere contact. Energies count from the surface before the step, with any arriving gas far away. An imaginary wavenumber is from DFT's curvature along a direction that the optimiser's model gave, so its size is a lower limit. Stiff vibrations are the harmonic ones above 1300 cm⁻¹, of the atoms around the reacting bonds alone. A slab's gap and edges are those of the whole thin slab at its k-points, surface states and underside included, so they aren't the material's own. Those points omit Γ, so they can overstate even the slab's gap, and serve only to compare states. Where a molecule has no bound empty level, its LUMO is a state of its box. The dipole is the whole cell's, and is positive where its positive end is on top.", "in_order": [{"state": "the surface before the step", "is": "a minimum", "stiff_vibrations_per_cm": [2667], "bonded_neighbours_Å": {"Zn49": "Cl61 2.15, S56 2.28, S43 2.36, S60 2.57", "S59": "Zn54 2.23, Zn50 2.24, Zn38 2.31"}, "bader_charges_e": {"Zn49": 1.02, "S59": -0.87}, "gap_eV": {"r²SCAN+rVV10": 3.46, "HSE06-D3(BJ)": 4.2}, "band_edges_from_the_vacuum_eV": {"r²SCAN+rVV10": {"highest_filled": -6.78, "lowest_empty": -3.32}, "HSE06-D3(BJ)": {"highest_filled": -7.28, "lowest_empty": -3.08}}, "dipole_e_Å": -0.3}, {"state": "the arriving gas", "is": "a molecule of HCl", "lengths_Å": {"Cl63–H64": 1.28}, "stiff_vibrations_per_cm": [2972], "bonded_neighbours_Å": {"Cl63": "H64 1.28", "H64": "Cl63 1.28"}, "bader_charges_e": {"Cl63": -0.29, "H64": 0.29}, "homo_lumo_gap_eV": {"r²SCAN+rVV10": 7.77, "HSE06-D3(BJ)": 8.29}}, {"state": "the adsorbed complex", "is": "a minimum off the path, the lowest that was found with the gas whole or only sharing its H, which may lie at another site", "energy_eV": -1.08, "lengths_Å": {"Cl63–H64": 1.57, "Cl63–Zn53": 2.31, "H64–Cl61": 1.56}, "stiff_vibrations_per_cm": [2670], "bonded_neighbours_Å": {"Zn53": "S58 2.26, S47 2.31, S60 2.42, Cl63 2.31", "Cl61": "H64 1.56, Zn49 2.31", "Cl63": "H64 1.57, Zn53 2.31", "H64": "Cl61 1.56, Cl63 1.57"}, "bader_charges_e": {"Zn53": 1.01, "Cl61": -0.52, "Cl63": -0.53, "H64": 0.42, "sum over the atoms from the gas": -0.1}, "gap_eV": {"r²SCAN+rVV10": 3.63, "HSE06-D3(BJ)": 4.34}, "dipole_e_Å": -0.06, "other_bonds_since_the_reactants": "Zn53–Cl63 and Cl61–H64 formed"}, {"state": "the path's start", "is": "a minimum", "energy_eV": -0.31, "lengths_Å": {"Zn49–Cl63": 2.45, "Cl63–H64": 1.4, "S59–H64": 1.91}, "other_bonds_since_the_reactants": "Zn51–Cl61 formed, and Zn49–S60 parted"}, {"state": "the saddle", "is": "a saddle", "energy_eV": -0.3, "lengths_Å": {"Zn49–Cl63": 2.35, "Cl63–H64": 1.58, "S59–H64": 1.63}, "angles_deg": {"H64–Cl63–Zn49": 109}, "imaginary_wavenumber_per_cm": 149, "stiff_vibrations_per_cm": [2659], "bonded_neighbours_Å": {"Zn49": "S56 2.28, S43 2.43, Cl63 2.35, Cl61 2.43", "S59": "H64 1.63, Zn50 2.29, Zn54 2.31, Zn38 2.38", "Cl63": "H64 1.58, Zn49 2.35", "H64": "Cl63 1.58, S59 1.63"}, "bader_charges_e": {"Zn49": 1.07, "S59": -0.86, "Cl63": -0.52, "H64": 0.35, "sum over the atoms from the gas": -0.17}, "gap_eV": {"r²SCAN+rVV10": 3.49, "HSE06-D3(BJ)": 4.19}, "dipole_e_Å": -0.12, "other_bonds_since_the_reactants": "Zn51–Cl61 formed, and Zn49–S60 parted"}, {"state": "the path's end", "is": "a minimum", "energy_eV": -0.34, "lengths_Å": {"Zn49–Cl63": 2.23, "Cl63–H64": 2.06, "S59–H64": 1.4}, "stiff_vibrations_per_cm": [2024, 2659], "bonded_neighbours_Å": {"Zn49": "Cl63 2.23, Cl61 2.46, S56 2.29, S43 2.55", "S59": "H64 1.40, Zn50 2.33, Zn54 2.34, Zn38 2.43", "Cl63": "Zn49 2.23", "H64": "S59 1.40"}, "bader_charges_e": {"Zn49": 1.08, "S59": -0.67, "Cl63": -0.63, "H64": 0.22, "sum over the atoms from the gas": -0.41}, "gap_eV": {"r²SCAN+rVV10": 3.44, "HSE06-D3(BJ)": 4.14}, "dipole_e_Å": -0.25, "other_bonds_since_the_reactants": "Zn51–Cl61 formed, and Zn49–S60 parted"}]}, "structures": {"about": "Positions in Å of the reacting groups and the atoms that hold them, with the vacuum along +z. The minima and saddles are r²SCAN+rVV10's. The slab is periodic in its plane, so two bonded atoms may be printed a cell apart.", "the path's start": "Zn38 1.97 13.40 11.88; S43 3.86 12.06 11.96; Zn49 4.66 11.16 14.01; Zn50 3.84 15.84 13.23; Zn54 -0.09 15.73 13.29; S56 5.62 9.12 13.87; S59 1.92 14.76 13.79; Cl61 6.57 11.93 15.27; Cl63 3.07 12.21 15.56; H64 2.54 13.28 14.83", "the saddle": "Zn38 1.99 13.37 11.82; S43 3.87 12.05 11.95; Zn49 4.60 11.21 14.11; Zn50 3.90 15.86 13.22; Zn54 -0.12 15.72 13.29; S56 5.59 9.16 13.87; S59 1.94 14.78 13.73; Cl61 6.58 11.94 15.31; Cl63 2.99 12.28 15.45; H64 2.41 13.52 14.65", "the path's end": "Zn38 2.01 13.33 11.77; S43 3.87 12.02 11.97; Zn49 4.58 11.18 14.27; Zn50 3.99 15.90 13.21; Zn54 -0.21 15.77 13.28; S56 5.60 9.17 13.89; S59 1.93 14.89 13.63; Cl61 6.66 11.93 15.34; Cl63 3.00 12.21 15.46; H64 2.18 13.86 14.55"}, "notes_on_the_results": {"doubts": ["The path's start lies 0.77 eV above the adsorbed complex. No path up to it was converged, so a higher saddle may lie there.", "By the path's start Cl61 has already moved by over 1 Å, with Zn51–Cl61 formed, and Zn49–S60 parted. No saddle was located for that, and one may lie higher."]}, "run_times": ["search for the lowest product with the learned potential PET-MAD and D3(BJ), 2 runs (62 to 64 atoms): 124 to 131 s each on 16 vCPUs (AMD EPYC, Intel Xeon).", "r²SCAN+rVV10 relaxation, with the learned potential PET-MAD choosing the steps, 10 runs (60 to 64 atoms): 43 to 106 s each on 16 vCPUs (AMD EPYC, Intel Xeon, Intel Xeon 6975P-C).", "r²SCAN+rVV10 single point, with a search for lower electronic states, 13 runs (60 to 64 atoms): 69 to 245 s each on 16 vCPUs (AMD EPYC, Intel Xeon).", "r²SCAN+rVV10 relaxation of a molecule in the DFT code, with the learned potential PET-MAD choosing the steps (2 atoms): 11 s on 8 vCPUs (AMD EPYC).", "r²SCAN+rVV10 single point of a molecule in the DFT code, with a search for lower electronic states (2 atoms): 14 s on 8 vCPUs (AMD EPYC).", "relaxations with the learned potential PET-MAD and D3(BJ) (62 atoms): 68 s on 8 vCPUs (Intel Xeon).", "search for the step's paths with the learned potential PET-MAD and D3(BJ) (64 atoms): 628 s on 16 vCPUs (AMD EPYC).", "starts for a second search with the learned potential PET-MAD and D3(BJ) (64 atoms): 132 s on 8 vCPUs (Intel Xeon).", "searches for saddles and their ends with a learned potential, and not DFT (64 atoms): 40 s on one shared H100.", "single points on a second search's paths with the learned potential PET-MAD and D3(BJ) (64 atoms): 31 s on 4 vCPUs (Intel Xeon).", "r²SCAN+rVV10 search for saddles and their ends in the DFT code, with the learned potential PET-MAD choosing the steps (64 atoms): 624 s on 16 vCPUs (AMD EPYC).", "rev-vdW-DF2 single point, with a search for lower electronic states, 2 runs (62 to 64 atoms): 61 s each on 16 vCPUs (AMD EPYC, Intel Xeon).", "RPBE single point, with a search for lower electronic states, 2 runs (62 to 64 atoms): 38 to 79 s each on 16 vCPUs (AMD EPYC, Intel Xeon).", "HSE06-D3(BJ) single point, with a search for lower electronic states, 2 runs (62 to 64 atoms): 17 to 28 s each on one H100.", "ωB97M-V single point, with a search for lower electronic states (64 atoms): 45 s on one H100.", "rev-vdW-DF2 single point of a molecule in the DFT code, with a search for lower electronic states (2 atoms): 8 s on 8 vCPUs (AMD EPYC).", "RPBE single point of a molecule in the DFT code, with a search for lower electronic states (2 atoms): 5 s on 8 vCPUs (AMD EPYC).", "HSE06-D3(BJ) single point of a molecule in the DFT code, with a search for lower electronic states (2 atoms): 11 s on 8 vCPUs (AMD EPYC).", "ωB97M-V single point of a molecule in the DFT code, with a search for lower electronic states (2 atoms): 29 s on 8 vCPUs (AMD EPYC).", "ωB97M-V single point, with a search for lower electronic states (62 atoms): 1,903 s on 16 vCPUs (Intel Xeon 6975P-C).", "rev-vdW-DF2 single points on 3 structures in the DFT code, with a search for lower electronic states (64 atoms): 342 s on 16 vCPUs (AMD EPYC 9755).", "RPBE single points on 3 structures in the DFT code, with a search for lower electronic states (64 atoms): 306 s on 16 vCPUs (AMD EPYC 9755).", "HSE06-D3(BJ) single points on 3 structures in the DFT code, with a search for lower electronic states (64 atoms): 51 s on one H100.", "ωB97M-V single points on 3 structures in the DFT code, with a search for lower electronic states (64 atoms): 122 s on one H100.", "r²SCAN+rVV10 force constants by finite differences in the DFT code, 4 runs (62 to 64 atoms): 693 to 1,361 s each on 16 vCPUs (AMD EPYC, AMD EPYC 9755, Intel Xeon).", "r²SCAN+rVV10 force constants by finite differences in the DFT code (2 atoms): 21 s on 8 vCPUs (AMD EPYC)."]}